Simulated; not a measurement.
{"formula": "Sr4AlNbO8", "space_group": "P2_1/c", "property": "point defect", "of": {"defect": "Nb vacancy"}, "method": {"name": "HSE06 supercell at one k-point, with the atoms held where r²SCAN left them after a search in PBEsol, and corrected for its size", "program": "VASP 6.6.1, with our DFT code for the band gap and the permittivities, and pydefect 0.10.1 for the correction"}, "notes": ["Charges from +3 to −5 were calculated, in a supercell of 112 atoms whose images lie 9.2 Å apart. There, at one mean-value k-point, away from Γ, VASP relaxed 88 defect structures with PBEsol, and then, with r²SCAN, the best at each charge that the defect held. A relaxation stops, often at its first step in the second functional, once it is predicted to gain under 4 meV more in the first or 8 meV in the second, and that gain is counted. One that runs out of steps may have up to 50 meV left. The size correction (after Kumagai and Oba) uses a static permittivity of 16 to 43 by axis.", "The remaining notes are on the crystal's structure and ground state.", "In a wide-gap oxide of Ti, V, Nb, Ta, Mo or W, the gap in r²SCAN is typically 0 to 15% below the measured edge of absorption, by our tests."], "caution": "Some of these results are doubtful; see the notes after them.", "structure": {"cell": {"a": 7.175, "b": 5.821, "c": 19.715, "beta": 97.55}, "sites": [["Sr", "4e", 0.0019, 0.2499, 0.3651], ["Sr", "4e", 0.2115, 0.2205, 0.5463], ["Sr", "4e", 0.3611, 0.7162, 0.7906], ["Sr", "4e", 0.4738, 0.7516, 0.0966], ["Al", "4e", 0.2321, 0.7163, 0.4428], ["Nb", "4e", 0.1609, 0.2406, 0.7111], ["O", "4e", 0.0026, 0.5108, 0.7442], ["O", "4e", 0.049, 0.7099, 0.8747], ["O", "4e", 0.1604, 0.699, 0.0219], ["O", "4e", 0.2526, 0.0844, 0.9431], ["O", "4e", 0.2885, 0.0333, 0.1617], ["O", "4e", 0.2964, 0.5097, 0.1786], ["O", "4e", 0.3212, 0.2239, 0.2948], ["O", "4e", 0.439, 0.6589, 0.9216]], "relaxed_in": "r²SCAN", "starting_structure": "a calculated one from the Materials Project"}, "values": {"stable_charges": null, "transition_levels": null}, "ground_state": {"method": "r²SCAN", "program": "our DFT code", "energy_above_hull_meV_per_atom": 5, "magnetic_order": "none"}, "notes_on_the_results": {"notes": ["VASP then ran HSE06 on nine of the defect's structures and on the perfect cell, with the atoms held. Those are the states that were stable in r²SCAN or might become so, and the hybrid hasn't tested any other charge. The valence-band top is the perfect cell's highest level, moved by r²SCAN's step from its k-point to the true top, and the gap of 4.6 eV is HSE06's by our DFT code.", "Its levels in HSE06 aren't settled, since not every run finished soundly.", "Counting from the valence-band top, the study from r²SCAN's energies, in the same gap, has (+3/+2) at 0.44 eV; (+2/+1) at 0.83 eV; (+1/0) at 1.01 eV; (0/−1) at 1.25 eV; (−1/−5) at 2.32 eV.", "These further numbers aren't settled. By HSE06's own states, at +3, +1, 0, −1, −2, −3, −4 and −5, (+3/+1) lies 0.68 eV above the valence-band top, (+1/0) lies 1.03 eV above the valence-band top, (0/−1) lies 1.15 eV above the valence-band top and (−1/−5) lies 2.24 eV below the conduction-band bottom."], "on_the_method": {"known_error": "This sort of defect wasn't checked systematically, but donors' levels deeper than 0.1 eV were 0.3 eV from measured ones on average, and anion vacancies' 0.5 eV."}}, "run_times": {"this_property": ["Our DFT code, r²SCAN single point (56 atoms, 12 k-points): 9 s on 16 vCPUs (AMD EPYC).", "Our DFT code, HSE06 single point with band energies (56 atoms, 8 k-points, bands at 1 k-point): 3.5 min on 32 vCPUs (Intel Xeon).", "Our DFT code, r²SCAN single point with band energies (56 atoms, 24 k-points, bands at 4 k-points): 17 s on 16 vCPUs (AMD EPYC).", "Our DFT code, r²SCAN DFPT Γ-point phonons, permittivity and Born charges with their ground state (56 atoms, 12 k-points, further k-points of its own for the field's response): 4.1 min on 16 vCPUs (AMD EPYC).", "pydefect, finite-size charge corrections, 96 runs: 2 to 5 s each on 4 vCPUs, summing to 4.6 min.", "Its runs, timed or not, include those on the perfect crystal, and the semilocal search for the defect's structures."]}}